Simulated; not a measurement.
{"formula": "GeSi3", "space_group": "P-4m2", "property": "a dopant's or impurity's charge states, levels and formation energy", "of": {"defect": "La on Si's site", "site": ["Si", "2g", 0, 0.5, 0.2549]}, "series": ["Guests on Si's site in GeSi3 (P-4m2)", "La on Si's site in different crystals"], "results": {"r²SCAN": {"method": {"name": "r²SCAN supercell at one k-point, searched from several starting structures in PBEsol, corrected for its size, and set against HSE06's band edges, with the energies of the states that are stable or nearly so from a larger supercell of 96 atoms at four k-points", "program": "VASP 6.6.1 for the supercells and the alignment of the band edges, and our DFT code for the host's permittivities, gap in HSE06 and competing phases, with our own scripts for the search, the relaxations and the size correction", "known_error": "As it's run here, 23 levels of single acceptors were 0.20 eV from measured ones on average, or 48% of their mean depth, and mostly too deep. It gave no value for 1 more, which may be the harder ones. For impurities of all sorts it missed our pass mark in Ge, since it lacked over a fifth of the levels and it often mistook the change from one guest to another: 29 levels were 24% of the gap off on average, and mostly too high. The tests of the method as it's run here weren't blind: the calculation, and our rules for which values count, were refined after results on those cases had been seen, though nothing was fitted to them. With earlier builds and no larger supercell, a blind test missed our pass mark on 15 acceptors, whose depths were 0.20 eV from measured ones on average (75% of the mean depth), and mostly too large. Formation energies were checked only for 8 interstitial 3d metals in Si, and were 0.43 eV (16%) from measured ones on average, and mostly too low.", "formation_energies": "They are VASP's, all shifted by under 0.01 eV, which is our DFT code's difference from it on single points at a charge of 0, each with its own elements. That is because VASP's PAW files here are lighter."}, "values": {"host_band_gap_in_HSE06_eV": 0.92, "stable_charges": [1, 0, -1], "transition_levels": [{"charges": "+1/0", "above_valence_band_eV": 0.38, "below_conduction_band_eV": 0.55}, {"charges": "0/-1", "above_valence_band_eV": 0.6, "below_conduction_band_eV": 0.33}], "formation_energy_with_fermi_level_at_valence_band_top_eV": {"+2": 4.57, "+1": 4.07, "0": 4.45, "-1": 5.04, "-2": 6.65}, "formation_energy_with_fermi_level_in_mid_gap_eV": 4.45, "growth_for_these_energies": {"favours_the_defect": "most", "chemical_potentials_from_elements_at_0_K_eV": {"La": -2.26, "Si": 0.0}, "in_equilibrium_with": ["the phases into which the crystal would decompose, in its place", "elemental Ge", "elemental Si", "solid La₆Ge₁₁ from the Materials Project"]}, "unpaired_electrons": {"+1": 0, "0": 1, "-1": 0}}, "bader_charges": {"method": "Bader's partition of r²SCAN's density in our DFT code, on VASP's structures and spins, in units of e. They are usually much smaller than formal charges.", "doubt": "For this defect, or for many in silicon, our DFT code warned of the partition, or left some electrons in basins without a nucleus. So all these charges may be far off.", "by_the_cell's_charge": {"+1": {"guest": 1.45, "atom_that_it_replaces": 0.17, "nearest_neighbours": [{"element": "Ge", "count": 2, "mean_charge": -0.78, "in_the_perfect_crystal": -0.37}, {"element": "Si", "count": 4, "mean_charge": 0.01, "in_the_perfect_crystal": 0.1}]}, "0": {"guest": 1.48, "atom_that_it_replaces": 0.17, "nearest_neighbours": [{"element": "Ge", "count": 2, "mean_charge": -0.64, "in_the_perfect_crystal": -0.37}, {"element": "Si", "count": 6, "mean_charge": -0.06, "in_the_perfect_crystal": 0.12}]}, "−1": {"guest": 1.47, "atom_that_it_replaces": 0.17, "nearest_neighbours": [{"element": "Ge", "count": 2, "mean_charge": -0.37, "in_the_perfect_crystal": -0.37}, {"element": "Si", "count": 4, "mean_charge": -0.16, "in_the_perfect_crystal": 0.1}]}}}, "second_code": {"method": "Our DFT code repeated the stable states in r²SCAN as single points on VASP's structures and spins, with its own PAW files and its own energies of the elements. It then searched each for a lower electronic state, with the spin free and the atoms held. The structures, the band edges, any change in a larger supercell and any hydrogen-like estimate are taken from the first calculation, so those aren't checked.", "levels_above_valence_band": {"(+1/0)": {"VASP_eV": 0.38, "dft_eV": 0.37, "difference_as_percent_of_the_gap": -0.5}, "(0/−1)": {"VASP_eV": 0.6, "dft_eV": 0.6, "difference_as_percent_of_the_gap": 0.5}}, "formation_energy_from_the_elements_in_mid_gap": {"VASP_eV": 2.19, "dft_eV": 2.19, "difference_as_percent": -0.1}, "search_by_charge": {"+1": "It found no state more than 0.05 eV lower.", "0": "It found no state more than 0.05 eV lower.", "−1": "It found no state more than 0.05 eV lower."}}, "g0w0": {"method": "Our DFT code ran G₀W₀ from r²SCAN, without spin–orbit coupling, on the host's own cell, with a k-mesh of 4×4×3, and on the defect's closed shells, with the supercell's 48 sites and one k-point. A closed shell's quasiparticle gives the level with the atoms held, and our own code corrects that for the cell's size, taking its charge as a point. VASP's energy of the relaxation that follows is added where an electron leaves, and subtracted where one arrives. A level that takes several electrons at once is the mean of its steps. These levels weren't converged in the cell's size or checked against measurements, and a d or f level can depend strongly on the functional from which G₀W₀ starts.", "host's_gap_eV": 1.05, "levels": {"(+1/0)": {"r²SCAN's_level_as_percent_of_HSE06's_gap": 41, "G₀W₀'s_level_above_its_valence_band_eV": 0.42, "as_percent_of_its_gap": 40, "steps": [{"from_charge": 1, "to_charge": 0, "G₀W₀'s_level_with_the_atoms_held_eV": 0.69, "r²SCAN's_relaxation_energy_eV": 0.02, "change_in_a_larger_supercell_eV": -0.26}]}, "(0/−1)": {"r²SCAN's_level_as_percent_of_HSE06's_gap": 65, "G₀W₀'s_level_above_its_valence_band_eV": 0.64, "as_percent_of_its_gap": 61, "steps": [{"from_charge": -1, "to_charge": 0, "G₀W₀'s_level_with_the_atoms_held_eV": 0.47, "r²SCAN's_relaxation_energy_eV": 0.16, "change_in_a_larger_supercell_eV": 0.01}]}}}}, "HSE06": {"method": {"name": "HSE06 supercell at one k-point, with the atoms relaxed from where r²SCAN left them after a search in PBEsol, and corrected for its size, with r²SCAN's changes of energy in a larger supercell of 96 atoms at four k-points", "program": "Our DFT code, after the semilocal runs in VASP 6.6.1, with our own scripts for the search, the relaxations and the size correction", "known_error": "As it's run here, 22 levels of single acceptors were 0.12 eV from measured ones on average, or 29% of their mean depth. It gave no value for 2 more, which may be the harder ones. For impurities of all sorts it missed our pass mark in Ge, since it lacked over a fifth of the levels and it often mistook the change from one guest to another: 30 levels were 24% of the gap off on average, and mostly too high. The tests of the method as it's run here weren't blind: the calculation, and our rules for which values count, were refined after results on those cases had been seen, though nothing was fitted to them."}, "values": {"host_band_gap_eV": 0.91, "stable_charges": [1, 0, -1], "transition_levels": [{"charges": "+1/0", "above_valence_band_eV": 0.35, "below_conduction_band_eV": 0.57}, {"charges": "0/-1", "above_valence_band_eV": 0.5, "below_conduction_band_eV": 0.42}], "capture_of_a_carrier": {"check_of_the_relaxation_energy": {"method": "r²SCAN in VASP, on its own structures, corrected for each cell's size", "in_the_first_supercell_at_one_k_point_eV": 0.16, "in_96_atoms_with_four_k_points_eV": 0.13}, "charge_before": -1, "captures": "hole", "zero_phonon_line_eV": 0.5, "relaxation_energy_eV": 0.14, "mean_phonon_energy_meV": 22, "huang_rhys_factor": null, "classical_barrier_to_nonradiative_capture_eV": 0.24, "emission_peak_if_radiative_eV": 0.36, "emission_width_at_300_K_eV": 0.2}}}, "DD-RSH-CAM": {"method": {"name": "DD-RSH-CAM supercell at one k-point, with the atoms relaxed from where r²SCAN left them after a search in PBEsol, and corrected for its size, with r²SCAN's changes of energy in a larger supercell of 96 atoms at four k-points", "program": "Our DFT code, after the semilocal runs in VASP 6.6.1, with our own scripts for the search, the relaxations and the size correction", "known_error": "As it's run here, 20 levels of single acceptors were 0.53 eV from measured ones on average, or 122% of their mean depth, and mostly too deep. We count that as a miss. It gave no value for 4 more, which may be the harder ones. For impurities of all sorts it missed our pass mark in Ge, since it lacked over a fifth of the levels and it often mistook the change from one guest to another: 30 levels were 23% of the gap off on average, and mostly too high. The tests of the method as it's run here weren't blind: the calculation, and our rules for which values count, were refined after results on those cases had been seen, though nothing was fitted to them."}, "values": {"host_band_gap_eV": 0.86, "stable_charges": [1, 0, -1], "transition_levels": [{"charges": "+1/0", "above_valence_band_eV": 0.33, "below_conduction_band_eV": 0.54}, {"charges": "0/-1", "above_valence_band_eV": 0.48, "below_conduction_band_eV": 0.39}], "capture_of_a_carrier": {"check_of_the_relaxation_energy": {"method": "r²SCAN in VASP, on its own structures, corrected for each cell's size", "in_the_first_supercell_at_one_k_point_eV": 0.16, "in_96_atoms_with_four_k_points_eV": 0.13}, "charge_before": -1, "captures": "hole", "zero_phonon_line_eV": 0.48, "relaxation_energy_eV": 0.12, "mean_phonon_energy_meV": 22, "huang_rhys_factor": null, "classical_barrier_to_nonradiative_capture_eV": 0.26, "emission_peak_if_radiative_eV": 0.36, "emission_width_at_300_K_eV": 0.19}}}}, "formation_energy_from_the_elements_in_mid_gap": {"about": "The guest comes from its element at 0 K, and any atom that it replaces returns to its own, so no compound limits their chemical potentials. The Fermi level is in the middle of HSE06's gap, and each method has its own lowest charge there. The elements have r²SCAN's structures and magnetic orders in each method, but for weak moments and moves worth under 0.05 eV, and any change that r²SCAN found in a larger supercell is added in each. Unless it's noted otherwise, the r²SCAN and rev-vdW-DF2 values are VASP's, shifted by our DFT code's difference from it on single points in r²SCAN. The HSE06 value comes from the same code and supercells as its levels, with no dispersion forces. The rev-vdW-DF2 value comes from single points in VASP on r²SCAN's structures and spins, at each charge within 0.5 eV of the lowest in r²SCAN. HSE06's and rev-vdW-DF2's formation energies haven't been checked against measurements. The charge in mid-gap is 0 in r²SCAN, 0 in HSE06, −1 in rev-vdW-DF2. HSE06's value rests on elemental La, and a hybrid is poorly suited to a metal with partly filled d bands.", "r²SCAN": {"program": "VASP, shifted towards our DFT code", "charge": 0, "energy_eV": 2.19}, "HSE06": {"program": "our DFT code", "charge": 0, "energy_eV": 2.3, "by_charge_with_fermi_level_at_valence_band_top_eV": {"+1": 1.95, "0": 2.3, "−1": 2.8}}, "rev-vdW-DF2": {"program": "VASP, shifted towards our DFT code", "charge": -1, "energy_eV": 2.07}, "agreement": {"on_the_sign": "they agree", "spread_eV": 0.23, "spread_as_percent_of_the_mean_size": 11}}, "explaining_quantities": {"about": "These are for the first supercell, and the charges that came out stable, except those whose energy is only an estimate. Each functional relaxes from the last one's structure, and stops once it's predicted to gain under 8 meV more (16 in r²SCAN, after its first step), so distances may be a few hundredths of an Å off its own minimum, or still the last one's. One k-point can split bonds that should be equal, by as much as 6% for a soft centre in a narrow gap, and so a splitting of that size doesn't show a real distortion. A guest's move off its site may be false too. Orbitals are Kohn–Sham ones at the supercell's one k-point, which misses the band edges, and count from that functional's own valence-band top with no correction for the cell's charge, so they aren't transition levels. The nearest atoms needn't all be bonded.", "host_band_edges_on_r²SCAN's_structure_with_the_mean_potentials_aligned": {"r²SCAN": {"valence_band_top_eV": 0.0, "conduction_band_bottom_eV": 0.57}, "HSE06": {"valence_band_top_eV": -0.23, "conduction_band_bottom_eV": 0.69}}, "host_static_permittivity_in_r²SCAN_principal_values": [12.4, 12.4, 12.4], "r²SCAN": {"moments_and_shares": "within VASP's atomic spheres", "nearest_atoms_of_the_replaced_atom_Å": {"Si": [2.36, 2.36], "Ge": [2.39, 2.39]}, "by_charge": {"+1": {"nearest_atoms_Å": {"Ge": [2.81, 2.82], "Si": [2.98, 3.02, 3.32, 3.33, 3.45, 3.46]}, "guest_off_its_site_Å": 1.03, "largest_move_of_a_host_atom_Å": 0.86, "the_cell's_moment_μB": 0, "highest_filled_orbital": {"eV": -0.37, "percent_on_the_guest": 20}, "lowest_empty_orbital": {"eV": 0.55, "percent_on_the_guest": 16}}, "0": {"nearest_atoms_Å": {"Si": [2.91, 3.01, 3.32, 3.36, 3.4, 3.43], "Ge": [2.92, 2.93]}, "guest_off_its_site_Å": 0.98, "largest_move_of_a_host_atom_Å": 0.97, "the_cell's_moment_μB": 1, "moment_on_the_guest_μB": 0.04, "highest_filled_orbital": {"eV": 0.33, "percent_on_the_guest": 12}, "lowest_empty_orbital": {"eV": 0.73, "percent_on_the_guest": 14}}, "-1": {"nearest_atoms_Å": {"Si": [2.83, 2.87, 3.03, 3.45, 3.47], "Ge": [3.01, 3.01]}, "guest_off_its_site_Å": 1.09, "largest_move_of_a_host_atom_Å": 1.51, "the_cell's_moment_μB": 0, "highest_filled_orbital": {"eV": 0.07, "percent_on_the_guest": 10}, "lowest_empty_orbital": {"eV": 1.0, "percent_on_the_guest": 17}}}}, "HSE06": {"moments_and_shares": "Hirshfeld's and Voronoi's, in our DFT code", "nearest_atoms_of_the_replaced_atom_Å": {"Si": [2.36, 2.36], "Ge": [2.39, 2.39]}, "by_charge": {"+1": {"nearest_atoms_Å": {"Ge": [2.81, 2.82], "Si": [2.99, 3.05, 3.3, 3.31, 3.42, 3.44]}, "guest_off_its_site_Å": 1.06, "largest_move_of_a_host_atom_Å": 0.87, "the_cell's_moment_μB": 0, "highest_filled_orbital": {"eV": -0.34, "percent_on_the_guest": 12}, "lowest_empty_orbital": {"eV": 0.92, "percent_on_the_guest": 7}}, "0": {"nearest_atoms_Å": {"Si": [2.91, 3.03, 3.32, 3.34, 3.38, 3.43], "Ge": [2.93, 2.95, 3.63]}, "guest_off_its_site_Å": 1.0, "largest_move_of_a_host_atom_Å": 1.0, "the_cell's_moment_μB": 1, "moment_on_the_guest_μB": 0.06, "highest_filled_orbital": {"eV": 0.39, "percent_on_the_guest": 6}, "lowest_empty_orbital": {"eV": 1.03, "percent_on_the_guest": 6}}, "-1": {"nearest_atoms_Å": {"Si": [2.82, 2.88, 3.04, 3.43, 3.47], "Ge": [3.0, 3.03]}, "guest_off_its_site_Å": 1.09, "largest_move_of_a_host_atom_Å": 1.52, "the_cell's_moment_μB": 0, "highest_filled_orbital": {"eV": 0.09, "percent_on_the_guest": 6}, "lowest_empty_orbital": {"eV": 1.37, "percent_on_the_guest": 8}}}}, "DD-RSH-CAM": {"moments_and_shares": "Hirshfeld's and Voronoi's, in our DFT code", "nearest_atoms_of_the_replaced_atom_Å": {"Si": [2.36, 2.36], "Ge": [2.39, 2.39]}, "by_charge": {"+1": {"nearest_atoms_Å": {"Ge": [2.82, 2.83], "Si": [3.0, 3.05, 3.28, 3.3, 3.41, 3.43, 3.52]}, "guest_off_its_site_Å": 1.08, "largest_move_of_a_host_atom_Å": 0.89, "the_cell's_moment_μB": 0, "highest_filled_orbital": {"eV": -0.35, "percent_on_the_guest": 12}, "lowest_empty_orbital": {"eV": 0.91, "percent_on_the_guest": 7}}, "0": {"nearest_atoms_Å": {"Si": [2.92, 3.03, 3.3, 3.33, 3.37, 3.41], "Ge": [2.94, 2.97, 3.61]}, "guest_off_its_site_Å": 1.03, "largest_move_of_a_host_atom_Å": 1.02, "the_cell's_moment_μB": 1, "moment_on_the_guest_μB": 0.06, "highest_filled_orbital": {"eV": 0.38, "percent_on_the_guest": 6}, "lowest_empty_orbital": {"eV": 1.01, "percent_on_the_guest": 6}}, "-1": {"nearest_atoms_Å": {"Si": [2.82, 2.88, 3.02, 3.43, 3.44], "Ge": [3.0, 3.04]}, "guest_off_its_site_Å": 1.11, "largest_move_of_a_host_atom_Å": 1.52, "the_cell's_moment_μB": 0, "highest_filled_orbital": {"eV": 0.07, "percent_on_the_guest": 6}, "lowest_empty_orbital": {"eV": 1.31, "percent_on_the_guest": 8}}}}}, "structure": {"host": {"relaxed_in": "r²SCAN", "relaxed_by": "our DFT code", "cell": {"a": 3.886, "c": 5.493}, "sites": [["Ge", "1a", 0, 0, 0], ["Si", "1c", 0.5, 0.5, 0.5], ["Si", "2g", 0, 0.5, 0.2549]], "starting_structure": "an ordered model of a disordered alloy, made by putting other elements into a structure from the Materials Project or the Crystallography Open Database and relaxing it with the learned potential PET-OMat"}, "defect_in_r²SCAN": {"supercell_vectors_Å": [[-3.886, -7.771, -5.493], [3.886, -7.771, 5.493], [-7.771, 3.886, 5.493]], "the_16_nearest_atoms_from_the_guest_by_charge_Å": {"+1": [["Ge", 0.13, -2.7, -0.77], ["Ge", 0.14, 2.7, -0.78], ["Si", -1.78, -0.02, 2.39], ["Si", 1.98, 0.02, 2.28], ["Si", -1.88, 2.02, -1.85], ["Si", -1.89, -2.03, -1.85], ["Si", 2.15, -2.0, -1.83], ["Si", 2.16, 1.99, -1.84], ["Si", -1.78, -0.01, -3.1], ["Si", 2.04, 0.0, -3.12], ["Si", -3.71, -0.02, 1.05], ["Si", 0.09, 3.97, 1.13], ["Si", 0.12, -3.98, 1.12], ["Si", 4.0, 0.0, 1.09], ["Ge", -3.75, 1.94, -0.33], ["Ge", -3.75, -1.97, -0.34]], "0": [["Si", -1.97, -0.68, 2.03], ["Ge", 0.81, 2.07, -1.89], ["Ge", 0.75, -2.51, -1.31], ["Si", 2.59, -0.6, 1.43], ["Si", -3.25, -0.66, 0.07], ["Si", -1.26, 1.34, -2.81], ["Si", 0.74, 3.32, 0.12], ["Si", -1.25, 1.36, 2.89], ["Ge", -3.14, 1.32, -1.3], ["Si", -1.22, 3.23, 1.45], ["Si", -1.19, -2.63, -2.71], ["Si", 2.72, 1.29, 2.78], ["Si", -1.2, -2.69, 2.86], ["Si", 2.82, 1.28, -2.79], ["Si", -1.22, -0.68, -4.02], ["Ge", -3.11, -2.62, -1.3]], "-1": [["Si", -2.01, -1.25, 1.55], ["Si", 2.18, -1.1, 1.52], ["Ge", 0.11, 2.1, -2.15], ["Ge", 0.07, -2.75, -1.22], ["Si", 0.09, 3.02, 0.14], ["Si", -1.9, 0.88, -2.74], ["Si", -1.88, 0.78, 2.81], ["Si", 2.11, 0.85, -2.73], ["Si", 2.11, 0.86, 2.8], ["Si", -1.87, 2.77, 1.48], ["Si", 2.02, 2.81, 1.47], ["Si", -3.86, -1.11, 0.15], ["Ge", -3.79, 0.84, -1.25], ["Si", 4.05, -1.08, 0.16], ["Ge", 0.12, 0.86, 4.16], ["Ge", 3.99, 0.86, -1.25]]}}}, "notes": {"on all the methods": ["Charges from +3 to −2 were calculated, in a supercell of 48 atoms whose images lie 10.3 Å apart. There, at one mean-value k-point, away from Γ, VASP relaxed 104 defect structures with PBEsol, and then, with r²SCAN, the best at each charge that the defect held. A relaxation stops, often at its first step in the second functional, once it is predicted to gain under 4 meV more in the first or 8 meV in the second (16 after its first step), and that gain is counted. One that runs out of steps may have up to 50 meV left. The size correction (after Kumagai and Oba) uses a static permittivity of 12.4. Of the structures in PBEsol, 40 began from random distortions on the reported site, at charges of +2, +1, 0 and −1. Where PBEsol left other forms near the best there, the lowest few were relaxed in r²SCAN too. Last, three in PBEsol began from the best structure of a nearby charge. That stage, with its finds carried to nearby charges, lowered the first supercell's own state by 0.07 eV at +1 and 0.10 eV at 0. Since the first supercell's size can decide between close structures, seven more of them, at charges of +1, 0 and −1, were relaxed in r²SCAN in a larger one too. So was one that came of relaxing a winner's structure at a nearby charge in the first supercell, at a charge of −1. For the charge 0 such a structure lies 0.15 eV (16% of HSE06's gap) below the earlier choice there, and 0.09 eV above it in the first supercell. It takes that one's place in both cells. A structure that was replaced didn't go on to the hybrids, in which it could be the lower. Each of two sites of Si had its own search through the charges. The numbers here are for the site Si2, on which the defect costs least in r²SCAN, to within 0.05 eV, at a charge of 0.", "The levels on the other site are only for information, and are from r²SCAN's energies in the first supercell, counted from HSE06's valence-band top. On Si1 it costs 0.24 eV more in mid-gap, and has (+1/0) at 0.59 eV; (0/−1) at 0.71 eV.", "Only the nearest neighbours are listed, so longer bonds may be left out.", "An element's sites are numbered in the order in which the structure lists them.", "Every value leaves out spin–orbit coupling, which in r²SCAN narrows the host's gap by 0.04 eV (7%).", "The host was relaxed with its symmetry kept. On a coarser k-mesh that both codes took, VASP's gap with the supercell's PAW files differs from our DFT code's in HSE06 by +0.010 eV (+1.1%), and in DD-RSH-CAM by +0.031 eV (+3.5%).", "DD-RSH-CAM's share of exact exchange comes from the electronic permittivity in r²SCAN, and wasn't made self-consistent. Fitted to the screening in the random-phase approximation on r²SCAN's bands, its inverse range is 1.23 Å⁻¹.", "The search can still miss a lower structure. In 91 settled defects of a random sample, twelve further random starting structures at each charge that they held lowered the least energy at some Fermi level by over 0.1 eV in 11, in r²SCAN's first supercell. The median of those falls was 0.4 eV (17% of the gap), and the largest 1.9 eV. Counting unstable charges too, 27 of 424 states fell by over 0.1 eV. This record's values include no such further random structures.", "At a charge of +1 and 0, the stage with random starts replaced the search's earlier state, for a gain of under 0.5 eV. That earlier state may not have gone on to any larger supercell or hybrid, where it could be the lower. ", "To scale any error here, 0.1 eV is 11% of this crystal's gap in HSE06. The tests and other runs of ours that the methods' notes cite mostly used earlier builds of the programs."], "on r²SCAN": ["Aligned by the mean electrostatic potential, HSE06's valence-band top lies 0.23 eV below r²SCAN's, and its conduction-band bottom 0.12 eV above r²SCAN's, whose gap is 0.57 eV with the supercell's settings. Unless it is said below, a deep level stays put while those edges move, so its depth changes by that edge's shift.", "With r²SCAN, VASP also relaxed the states that are stable or nearly so in a larger supercell, of 96 atoms whose images lie 13.5 Å apart, and corrected them likewise. That changed their energies by +0.43 eV at +1, +0.17 eV at 0 and +0.19 eV at −1. In that cell they and the perfect crystal were last relaxed with four k-points in place of one, which by itself changed their energies by up to 0.11 eV. The results include those changes, while the structures and the relaxation that follows a capture are the first cell's. Any other charge takes the change of the nearest one that was repeated, or of that one's earlier structure where the larger cell chose another. Counting from the valence-band top, and with the structures that the larger cell chose, the first cell alone gave (+1/−1) at 0.61 eV. A still larger cell might move (+1/0) and the formation energy by up to as much again, either way.", "At a charge of −1, it has 4 Si at 2.83 to 3.45 Å and 2 Ge at 3.01 Å, where Si had 2 Si at 2.36 Å and 2 Ge at 2.39 Å, and lies 1.1 Å off the site, and one Ge atom has moved 1.5 Å away from the defect's site. At a charge of 0, with one unpaired electron and 53% of the atoms' spin on one Ge and one Si, it has 6 Si at 2.91 to 3.43 Å and 2 Ge at 2.92 Å, where Si had 2 Si at 2.36 Å and 2 Ge at 2.39 Å, and lies 1.0 Å off the site, and one Ge atom has moved 1.0 Å away from the defect's site. At a charge of +1, it has 2 Ge at 2.81 Å and 4 Si at 2.98 to 3.33 Å, where Si had 2 Si at 2.36 Å and 2 Ge at 2.39 Å, and lies 1.0 Å off the site, and 2 Ge atoms have moved 0.8 to 0.9 Å away from the defect's site.", "These energies put the crystal 8 meV per atom above its competing phases of other formulas, which is within the functional's error, so it is taken as level with them, which narrows the chemical potentials' range or fixes them.", "At a charge of −1 the defect can capture a hole from the valence-band top, which frees 0.60 eV. The atoms then move, by 11.1 amu^½ Å in mass-weighted distance, and give 0.16 eV to phonons, so the emission peaks at 0.44 eV. By the forces that set off that motion, the phonons' mean energy is 22 meV. That makes the band 0.14 eV wide at half its height in the cold, and 0.22 eV at 300 K. The two states' parabolas cross 0.30 eV up, which is the classical barrier to capture without light. Any error in HSE06's gap passes into these energies. Stiff modes rule the phonons' mean energy, and far softer ones the atoms' motion, so that Huang–Rhys factor can't be trusted. In our tests of an earlier version of this method in GaN, emission peaks were 0.15 to 0.9 eV too low, or 4 to 26% of its gap.", "Where La has a partly filled d or f shell, its levels are less sure, since r²SCAN misplaces such a shell.", "With the Fermi level at the valence-band top, the formation energy is 5.22 eV at a charge of +3. By these runs that charge is never stable, and in a larger cell the defect may not keep it.", "The supercell's shape and volume were held, and the strain around this La reaches its images, so the formation energies may be too high or too low.", "At a charge of +2 and −2, where it isn't stable, the last carriers may be the band's own, which only so small a cell holds near the defect. The charge 0 is stable by only 0.11 eV, which is within this method's error, so it may not be stable at all.", "The chemical potentials rest on energies at 0 K in r²SCAN, by our DFT code, of the elements, the host and any competing phases, each relaxed within its symmetry and searched for lower magnetic states in small cells. Those phases were picked from lists of known and predicted crystals by earlier calculations and learned potentials' estimates, so one may have been missed. Unmeasured cells that seem to be only the host with a little of the guest weren't counted.", "The potentials depend on a compound of which our lists have no measured structure. If it isn't really so stable, the defect would usually cost less."], "on HSE06": ["Our DFT code then relaxed the perfect cell and six of the defect's structures in HSE06, on the same lattice. The perfect cell's atoms hardly moved. The valence-band top and the gap of 0.91 eV are HSE06's by our DFT code for the crystal's own cell, whose atoms were relaxed likewise, but on a k-mesh and with its symmetry kept. That narrowed the gap by 0.01 eV.", "At each structure's end our DFT code searched for a lower electronic state, with the net spin free. The atoms were held in that search, so it can miss a state that is lower only once they have moved. For the states that count it found none more than 0.03 eV lower.", "With r²SCAN, VASP also relaxed the states that are stable or nearly so in a larger supercell, of 96 atoms whose images lie 13.5 Å apart, and corrected them likewise. That changed their energies by +0.43 eV at +1, +0.17 eV at 0 and +0.19 eV at −1. In that cell they and the perfect crystal were last relaxed with four k-points in place of one, which by itself changed their energies by up to 0.11 eV. HSE06 wasn't run in that cell, and its energies at those charges are given the same changes. A still larger cell might move a level by up to as much again, either way. Any other charge takes the change of the nearest one that was repeated, or of that one's earlier structure where the larger cell chose another.", "As the Fermi level rises through the gap, the defect's charge goes from +1 to 0, then −1. (+1/0) lies 0.35 eV above the valence-band top and 0.57 eV below the conduction-band bottom. (0/−1) lies 0.50 eV above the valence-band top and 0.42 eV below the conduction-band bottom.", "Counting from the valence-band top, the study from r²SCAN's energies, in HSE06's gap of 0.92 eV on r²SCAN's structure, has (+1/0) at 0.38 eV; (0/−1) at 0.60 eV.", "At a charge of −1, it has 4 Si at 2.82 to 3.43 Å and 2 Ge at 3.00 to 3.03 Å, where Si had 2 Si at 2.36 Å and 2 Ge at 2.39 Å, and lies 1.1 Å off the site, and one Ge atom has moved 1.5 Å away from the defect's site. At a charge of 0, with one unpaired electron and 39% of the atoms' spin on one Ge and one Si, it has 6 Si at 2.91 to 3.43 Å and 2 Ge at 2.93 to 2.95 Å, where Si had 2 Si at 2.36 Å and 2 Ge at 2.39 Å, and lies 1.0 Å off the site, and one Ge atom has moved 1.0 Å away from the defect's site. At a charge of +1, it has 2 Ge at 2.81 Å and 5 Si at 2.99 to 3.42 Å, where Si had 2 Si at 2.36 Å and 2 Ge at 2.39 Å, and lies 1.1 Å off the site, and 2 Ge atoms have moved 0.9 Å away from the defect's site.", "The defect's own relaxation in HSE06 gained 0.02 eV at +3, 0.01 eV at +2, 0.01 eV at +1, 0.01 eV at 0, 0.01 eV at −1 and 0.02 eV at −2.", "At a charge of −1 the defect can capture a hole from the valence-band top, which frees 0.50 eV. The atoms then move, by 10.9 amu^½ Å in mass-weighted distance, and give 0.14 eV to phonons, so the emission peaks at 0.36 eV. By the forces that set off that motion, the phonons' mean energy is 22 meV. That makes the band 0.13 eV wide at half its height in the cold, and 0.20 eV at 300 K. The two states' parabolas cross 0.24 eV up, which is the classical barrier to capture without light. Any error in HSE06's gap passes into these energies. Stiff modes rule the phonons' mean energy, and far softer ones the atoms' motion, so that Huang–Rhys factor can't be trusted. This hybrid's light, as it's calculated here, wasn't checked against measurement.", "Where La has a partly filled d or f shell, its levels are less sure, since its starting structures and spins come from semilocal functionals, and a hybrid too can misplace such a shell.", "The charge 0 is stable by only 0.08 eV, which is within this method's error, so it may not be stable at all."], "on DD-RSH-CAM": ["Our DFT code then relaxed the perfect cell and six of the defect's structures in DD-RSH-CAM, on the same lattice. The perfect cell's atoms hardly moved. The valence-band top and the gap of 0.86 eV are DD-RSH-CAM's by our DFT code for the crystal's own cell, whose atoms were relaxed likewise, but on a k-mesh and with its symmetry kept. That narrowed the gap by 0.03 eV. DD-RSH-CAM's share of exact exchange falls from 100% at short range to 8% at long range, which is the inverse of the crystal's electronic permittivity, and is half way between at 0.4 Å.", "At each structure's end our DFT code searched for a lower electronic state, with the net spin free. The atoms were held in that search, so it can miss a state that is lower only once they have moved. For the states that count it found none more than 0.03 eV lower.", "With r²SCAN, VASP also relaxed the states that are stable or nearly so in a larger supercell, of 96 atoms whose images lie 13.5 Å apart, and corrected them likewise. That changed their energies by +0.43 eV at +1, +0.17 eV at 0 and +0.19 eV at −1. In that cell they and the perfect crystal were last relaxed with four k-points in place of one, which by itself changed their energies by up to 0.11 eV. DD-RSH-CAM wasn't run in that cell, and its energies at those charges are given the same changes. A still larger cell might move a level by up to as much again, either way. Any other charge takes the change of the nearest one that was repeated, or of that one's earlier structure where the larger cell chose another.", "As the Fermi level rises through the gap, the defect's charge goes from +1 to 0, then −1. (+1/0) lies 0.33 eV above the valence-band top and 0.54 eV below the conduction-band bottom. (0/−1) lies 0.48 eV above the valence-band top and 0.39 eV below the conduction-band bottom.", "Counting from the valence-band top, the study from r²SCAN's energies, in HSE06's gap of 0.9 eV, has (+1/0) at 0.38 eV; (0/−1) at 0.60 eV. That puts (+1/0) 0.55 eV and (0/−1) 0.33 eV below HSE06's conduction-band bottom.", "At a charge of −1, it has 5 Si at 2.82 to 3.44 Å and 2 Ge at 3.00 to 3.04 Å, where Si had 2 Si at 2.36 Å and 2 Ge at 2.39 Å, and lies 1.1 Å off the site, and one Ge atom has moved 1.5 Å away from the defect's site. At a charge of 0, with one unpaired electron and 37% of the atoms' spin on one Ge and one Si, it has 6 Si at 2.92 to 3.41 Å and 2 Ge at 2.94 to 2.97 Å, where Si had 2 Si at 2.36 Å and 2 Ge at 2.39 Å, and lies 1.0 Å off the site, and one Ge atom has moved 1.0 Å away from the defect's site. At a charge of +1, it has 2 Ge at 2.83 Å and 6 Si at 3.00 to 3.43 Å, where Si had 2 Si at 2.36 Å and 2 Ge at 2.39 Å, and lies 1.1 Å off the site, and 2 Ge atoms have moved 0.9 Å away from the defect's site.", "The defect's own relaxation in DD-RSH-CAM gained 0.02 eV at +3, 0.01 eV at +2, 0.03 eV at +1, 0.02 eV at 0, 0.02 eV at −1 and 0.02 eV at −2.", "At a charge of −1 the defect can capture a hole from the valence-band top, which frees 0.48 eV. The atoms then move, by 11.2 amu^½ Å in mass-weighted distance, and give 0.12 eV to phonons, so the emission peaks at 0.36 eV. By the forces that set off that motion, the phonons' mean energy is 22 meV. That makes the band 0.12 eV wide at half its height in the cold, and 0.19 eV at 300 K. The two states' parabolas cross 0.26 eV up, which is the classical barrier to capture without light. Any error in DD-RSH-CAM's gap passes into these energies. Stiff modes rule the phonons' mean energy, and far softer ones the atoms' motion, so that Huang–Rhys factor can't be trusted. This hybrid's light, as it's calculated here, wasn't checked against measurement.", "Where La has a partly filled d or f shell, its levels are less sure, since its starting structures and spins come from semilocal functionals, and a hybrid too can misplace such a shell.", "The charge 0 is stable by only 0.07 eV, which is within this method's error, so it may not be stable at all."]}, "run_times": ["HSE06 single point, with a search for lower states, in our DFT code, 2 runs (48 atoms): 65 to 239 s each on 8 vCPUs (AMD EPYC, Intel Xeon).", "HSE06 relaxation, with a search for lower states, in our DFT code, 7 runs (48 atoms): 29 to 317 s each on 8 vCPUs (AMD EPYC, Intel Xeon).", "HSE06 band edges of the host in our DFT code (4 atoms): 4 s on 16 vCPUs (AMD EPYC).", "HSE06 relaxation of the host's own cell in our DFT code (4 atoms): 11 s on 8 vCPUs (Intel Xeon).", "HSE06 band edges of the host in our DFT code (4 atoms): 14 s on 8 vCPUs (Intel Xeon).", "DD-RSH-CAM single point, with a search for lower states, in our DFT code, 2 runs (48 atoms): 68 to 347 s each on 8 vCPUs (AMD EPYC, Intel Xeon).", "DD-RSH-CAM relaxation, with a search for lower states, in our DFT code, 7 runs (48 atoms): 33 to 614 s each on 8 vCPUs (AMD EPYC, Intel Xeon).", "DD-RSH-CAM band edges of the host in our DFT code (4 atoms): 4 s on 16 vCPUs (AMD EPYC).", "DD-RSH-CAM relaxation of the host's own cell in our DFT code (4 atoms): 11 s on 8 vCPUs (AMD EPYC).", "DD-RSH-CAM band edges of the host in our DFT code (4 atoms): 12 s on 8 vCPUs (Intel Xeon).", "HSE06 single point of a reference in our DFT code, 2 runs (2 to 4 atoms): 7 to 62 s each on 8 vCPUs (AMD EPYC).", "r²SCAN single point, with a search for lower states, in our DFT code, 4 runs (48 atoms): 24 to 56 s each on 8 vCPUs (AMD EPYC, Intel Xeon).", "r²SCAN single point of a reference in our DFT code, 2 runs (2 to 4 atoms): 2 to 9 s each on 8 vCPUs (AMD EPYC, Intel Xeon).", "G₀W₀ of the host in our DFT code (4 atoms): 14 s on 16 vCPUs (Intel Xeon).", "G₀W₀ of a doped supercell in our DFT code, 2 runs (48 atoms): 62 to 65 s each on 16 vCPUs (Intel Xeon)."]}